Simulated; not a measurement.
{"formula": "Cs5BiMo4O16", "space_group": "C2/c", "property": "point defect", "of": {"defect": "Cs vacancy", "site": ["Cs", "8f", 0.121, 0.1879, 0.948]}, "method": {"name": "HSE06 supercell at one k-point, with the atoms held where r²SCAN left them after a search in PBEsol, and corrected for its size", "program": "VASP 6.6.1, with our DFT code for the band gap and the permittivities, and pydefect 0.10.1 for the correction"}, "notes": ["In such a compound of Bi and Mo, HSE06's gap may be too wide as well as too narrow, and the levels' depths err with it.", "The remaining notes are on the crystal's structure and ground state.", "With spin–orbit coupling a gap in r²SCAN is usually too narrow, so it needn't be nearer the real one than the gap without."], "caution": "Some of these results are doubtful; see the notes after them.", "structure": {"cell": {"a": 8.393, "b": 25.449, "c": 10.475, "beta": 109.98}, "sites": [["Cs", "4e", 0, 0.0606, 0.25], ["Cs", "8f", 0.1106, 0.4405, 0.9434], ["Cs", "8f", 0.121, 0.1879, 0.948], ["Bi", "4e", 0, 0.3043, 0.25], ["Mo", "8f", 0.2094, 0.3122, 0.6386], ["Mo", "8f", 0.2247, 0.0725, 0.6468], ["O", "8f", 0.0027, 0.0753, 0.5799], ["O", "8f", 0.0268, 0.31, 0.4829], ["O", "8f", 0.1084, 0.1792, 0.4024], ["O", "8f", 0.1918, 0.363, 0.7453], ["O", "8f", 0.1893, 0.3658, 0.2648], ["O", "8f", 0.1996, 0.4388, 0.4862], ["O", "8f", 0.2119, 0.4809, 0.2419], ["O", "8f", 0.2284, 0.2511, 0.727]], "relaxed_in": "r²SCAN", "starting_structure": "a calculated one from the Materials Project"}, "values": {"host_band_gap_eV": 4.87, "stable_charges": null, "transition_levels": [{"charges": "+1/-1", "above_valence_band_eV": null, "below_conduction_band_eV": null}]}, "ground_state": {"method": "r²SCAN", "program": "our DFT code", "energy_above_hull_meV_per_atom": 0, "magnetic_order": "none"}, "notes_on_the_results": {"notes": ["Charges from +1 to −1 were calculated, in a supercell of 104 atoms whose images lie 11.0 Å apart. There, at one mean-value k-point, away from Γ, VASP relaxed ten defect structures with PBEsol, and then, with r²SCAN, the best at each charge that the defect held. A relaxation stops, often at its first step in the second functional, once it is predicted to gain under 4 meV more in the first or 8 meV in the second, and that gain is counted. One that runs out of steps may have up to 50 meV left. The size correction (after Kumagai and Oba) uses a static permittivity of 7.6 to 14.1 by axis. Of three sites it is on the one that is lowest at a charge of −1, by 0.32 and 1.10 eV in PBEsol. Its other charges were started only there, and on another site its levels may differ.", "VASP then ran HSE06 on two of the defect's structures and on the perfect cell, with the atoms held. Those are the states that were stable in r²SCAN or might become so, and the hybrid hasn't tested any other charge. The valence-band top is the perfect cell's highest level, moved by r²SCAN's step from its k-point to the true top, and the gap of 4.9 eV is HSE06's by our DFT code. These values leave out spin–orbit coupling, which narrows the ground state's gap by 0.45 eV.", "The study in r²SCAN has these doubts. At a charge of +1, but for the move of the valence-band top to HSE06's, holes are bound hardly more deeply than in the perfect crystal, if at all, and may lie on the host. So that charge isn't counted. With the Fermi level at the valence-band top, Bi on Cs's site and a distant vacancy of Bi together cost 3.3 eV less, so there this vacancy may turn into such a pair. Whether a charge more positive than 0 is stable isn't known, since that turns on an energy that this method can't give. The hybrid ran only on its structures, so a level beside a charge of +1 isn't settled here either.", "As the Fermi level rises through the gap, the defect's charge seems to go from +1 to −1. (+1/−1) isn't settled: at a charge of 0, the search for a trapped hole found only one that has at most a quarter of its orbital on any one atom, and whose depth this method can't give. Such a carrier can still be a small polaron that one atom shares with its neighbours. By r²SCAN or r²SCAN+rVV10, with the self-interaction taken out, most that we examined had over two thirds of their orbital on seven atoms. Whatever that state's energy, the charges +1 and −1 cross 0.99 eV above the valence-band top and 3.88 eV below the conduction-band bottom, so the acceptor level is at least that deep. The charge of +1 may not be stable at all, since the state at a charge of 0 may lie lower.", "Counting from the valence-band top, the study from r²SCAN's energies, in the same gap, has (+1/−1) unsettled at 1.03 eV. Not all of that study's levels are settled.", "At a charge of −1, its 7 nearest O (at first 2.88 to 3.43 Å away) move about 0.1 Å outwards. At a charge of +1, its 7 nearest O (at first 2.88 to 3.43 Å away) move by up to 0.4 Å outwards and 0.1 Å inwards.", "At a charge of +1 at least one starting structure didn't settle, or rearranged the whole cell, and is left out.", "The remaining notes are on the crystal's structure and ground state.", "The ground state's band edges weren't searched for again with spin–orbit coupling, so its gap with that may be too wide.", "Without spin–orbit coupling, a wide gap in r²SCAN of an oxide of Bi is typically within about 10% of the measured edge of absorption."], "on_the_method": {"known_error": "This sort of defect wasn't checked systematically, but donors' levels deeper than 0.1 eV were 0.3 eV from measured ones on average, and anion vacancies' 0.5 eV."}}, "run_times": {"this_property": ["Our DFT code, r²SCAN single point (52 atoms, 10 k-points): 12 s on 16 vCPUs (AMD EPYC).", "Our DFT code, HSE06 single point with band energies (52 atoms, 6 k-points, bands at 1 k-point): 6.3 min on 32 vCPUs (Intel Xeon).", "Our DFT code, r²SCAN single point with band energies (52 atoms, 20 k-points, bands at 4 k-points): 53 s on 16 vCPUs (Intel Xeon).", "Our DFT code, r²SCAN DFPT Γ-point phonons, permittivity and Born charges with their ground state (52 atoms, 10 k-points, further k-points of its own for the field's response): 4.5 min on 16 vCPUs (AMD EPYC).", "pydefect, finite-size charge corrections, 22 runs: 2 to 4 s each on 4 vCPUs, summing to 61 s.", "Its runs, timed or not, include those on the perfect crystal, and the semilocal search for the defect's structures."]}}